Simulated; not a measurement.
{"formula": "GePN3", "space_group": "P2_1", "property": "infrared spectrum", "method": {"name": "r²SCAN, from the harmonic vibrations at Γ and the Born charges", "program": "dft", "known_error": "In our tests of r²SCAN on 200 measured infrared and Raman lines of 41 crystals, half of the frequencies were within 1.6% and nine in ten within 7%, soft ones worst, but no intensity was compared with a measurement."}, "notes": ["By symmetry, the optical modes are 14A + 13B, seen in both Raman and infrared spectra.", "Only a few kinds of bond are examined in naming a mode's motion, so it may also stretch others.", "The lines are at their harmonic, transverse frequencies. Stability away from Γ wasn't calculated. Intensities are areas, averaged over directions and for a mole of the formula as it's written. A relative one has the largest as 100. Brackets give the direction of the field that is absorbed. Only the main shares of the kinetic energy are given.", "The remaining notes are on the crystal's structure and ground state.", "The gap in r²SCAN is typically 20 to 30% too narrow, by our tests."], "structure": {"cell": {"a": 5.356, "b": 4.762, "c": 5.384, "beta": 119.51}, "sites": [["Ge", "2a", 0.1813, 0, 0.1927], ["P", "2a", 0.4927, 0.511, 0.1578], ["N", "2a", 0.1746, 0.633, 0.0823], ["N", "2a", 0.2664, 0.0923, 0.5392], ["N", "2a", 0.4295, 0.1683, 0.0763]], "relaxed_in": "r²SCAN", "starting_structure": "a calculated one, made by putting other elements into a structure from the Materials Project or the Crystallography Open Database and relaxing it with the learned potential PET-OMat"}, "values": {"infrared_active_lines": 27, "strongest_line_cm-1": 1221, "its_intensity_km_per_mol": 1346, "total_intensity_km_per_mol": 6451, "highest_polar_longitudinal_frequency_cm-1": 1342, "lines": [{"frequency_cm-1": 179, "symmetry": "A (∥ b)", "relative_intensity": 0, "raman_active": true, "kinetic_energy": "Ge 62%, N 30%"}, {"frequency_cm-1": 199, "symmetry": "A (∥ b)", "relative_intensity": 2, "raman_active": true, "kinetic_energy": "Ge 66%, N 25%"}, {"frequency_cm-1": 232, "symmetry": "B (⊥ b)", "relative_intensity": 2, "raman_active": true, "kinetic_energy": "N 96%"}, {"frequency_cm-1": 271, "symmetry": "B (⊥ b)", "relative_intensity": 2, "raman_active": true, "kinetic_energy": "Ge 82%"}, {"frequency_cm-1": 272, "symmetry": "A (∥ b)", "relative_intensity": 0, "raman_active": true, "kinetic_energy": "N 89%"}, {"frequency_cm-1": 293, "symmetry": "A (∥ b)", "relative_intensity": 9, "raman_active": true, "kinetic_energy": "N 52%, Ge 42%"}, {"frequency_cm-1": 319, "symmetry": "B (⊥ b)", "relative_intensity": 14, "raman_active": true, "kinetic_energy": "N 46%, Ge 37%, P 16%"}, {"frequency_cm-1": 333, "symmetry": "A (∥ b)", "relative_intensity": 0, "raman_active": true, "kinetic_energy": "N 38%, P 31%, Ge 31%"}, {"frequency_cm-1": 353, "symmetry": "B (⊥ b)", "relative_intensity": 11, "raman_active": true, "kinetic_energy": "N 76%, Ge 20%"}, {"frequency_cm-1": 378, "symmetry": "A (∥ b)", "relative_intensity": 0, "raman_active": true, "kinetic_energy": "N 77%, P 17%"}, {"frequency_cm-1": 450, "symmetry": "B (⊥ b)", "relative_intensity": 16, "raman_active": true, "kinetic_energy": "N 80%"}, {"frequency_cm-1": 452, "symmetry": "A (∥ b)", "relative_intensity": 8, "raman_active": true, "kinetic_energy": "N 60%, P 32%"}, {"frequency_cm-1": 492, "symmetry": "B (⊥ b)", "relative_intensity": 1, "raman_active": true, "kinetic_energy": "P 41%, N 38%, Ge 21%"}, {"frequency_cm-1": 548, "symmetry": "A (∥ b)", "relative_intensity": 6, "raman_active": true, "kinetic_energy": "P 61%, N 34%"}, {"frequency_cm-1": 620, "symmetry": "B (⊥ b)", "relative_intensity": 3, "raman_active": true, "kinetic_energy": "P 66%, N 26%"}, {"frequency_cm-1": 657, "symmetry": "A (∥ b)", "relative_intensity": 1, "raman_active": true, "kinetic_energy": "N 45%, P 34%, Ge 20%"}, {"frequency_cm-1": 662, "symmetry": "B (⊥ b)", "relative_intensity": 3, "raman_active": true, "kinetic_energy": "N 49%, P 38%"}, {"frequency_cm-1": 760, "symmetry": "A (∥ b)", "relative_intensity": 28, "raman_active": true, "kinetic_energy": "N 83%, P 16%", "motion": "stretches P–N"}, {"frequency_cm-1": 802, "symmetry": "B (⊥ b)", "relative_intensity": 39, "raman_active": true, "kinetic_energy": "N 87%"}, {"frequency_cm-1": 804, "symmetry": "A (∥ b)", "relative_intensity": 59, "raman_active": true, "kinetic_energy": "N 84%"}, {"frequency_cm-1": 849, "symmetry": "B (⊥ b)", "relative_intensity": 80, "raman_active": true, "kinetic_energy": "N 72%, P 27%", "motion": "stretches P–N"}, {"frequency_cm-1": 923, "symmetry": "B (⊥ b)", "relative_intensity": 33, "raman_active": true, "kinetic_energy": "N 88%", "motion": "stretches P–N"}, {"frequency_cm-1": 927, "symmetry": "A (∥ b)", "relative_intensity": 22, "raman_active": true, "kinetic_energy": "N 90%", "motion": "stretches P–N"}, {"frequency_cm-1": 977, "symmetry": "A (∥ b)", "relative_intensity": 5, "raman_active": true, "kinetic_energy": "N 83%, P 17%", "motion": "stretches P–N"}, {"frequency_cm-1": 982, "symmetry": "B (⊥ b)", "relative_intensity": 32, "raman_active": true, "kinetic_energy": "N 90%", "motion": "stretches P–N"}, {"frequency_cm-1": 1221, "symmetry": "B (⊥ b)", "relative_intensity": 100, "raman_active": true, "kinetic_energy": "N 83%, P 16%", "motion": "stretches P–N"}, {"frequency_cm-1": 1233, "symmetry": "A (∥ b)", "relative_intensity": 1, "raman_active": true, "kinetic_energy": "N 81%, P 18%", "motion": "stretches P–N"}]}, "ground_state": {"method": "r²SCAN", "program": "dft", "energy_above_hull_meV_per_atom": 24, "magnetic_order": "none"}, "notes_on_the_results": {"notes": ["The Born charges, as means over directions and each element's atoms, are 3.57 for Ge, 3.86 for P and −2.48 for N. A line's dipole needn't follow from the mean Born charges, since their principal values run from −4.03 to −1.36 for N."]}, "run_times": {"this_property": ["r²SCAN DFPT Γ-point phonons, permittivity and Born charges with their ground state (10 atoms, 96 k-points, further k-points of its own for the field's response): 18 s on 16 vCPUs (AMD EPYC)."]}}